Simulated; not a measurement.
{"property": "hyperfine couplings of a paramagnetic defect, as ESR and ENDOR would see them", "host": "β-Ga₂O₃", "formula": "Ga2O3", "defect": "a vacancy of O next to a vacancy of O", "symbol": "v_O–v_O", "charge": 1, "spin_S": "1/2", "lies_on": "site 1 of O's 3 kinds (3 Ga at a mean 1.91 Å in the crystal) and site 3 of O's 3 kinds (3 Ga at a mean 1.87 Å in the crystal)", "method": "Every coupling is calculated by DFT, and not measured, in the plane-wave PAW program VASP 6.6.1 (a patched build), with the tensors as in Szász, Hornos, Marsman and Gali (Phys. Rev. B 88, 075202). Each is under its method's name: the screened hybrid HSE06; DD-PBE0, an unscreened hybrid with a share of 1/ε∞ = 0.265 of exact exchange (with ε∞ from r²SCAN in our DFT code); the meta-GGA r²SCAN; or the GGA PBEsol. With less exact exchange a trapped carrier tends to spread further. The cell has 170 sites, on r²SCAN's lattice from our DFT code, with one mean-value k-point, a cutoff of 405 eV and the PAW files Ga_d_GW and O. The starting structure and the spin came from an earlier search over sites, shapes and spins, in r²SCAN and HSE06 in our DFT code. HSE06 relaxed it at that spin, aiming at forces under 0.05 eV/Å. Each method was then made self-consistent at that one structure and spin, from HSE06's orbitals. To show the one k-point's error, which is probably smaller in the hybrids, PBEsol was also run on a 2×2×2 Monkhorst–Pack mesh. The contact term includes VASP's perturbative term for the core's polarisation at O, which VASP finds with a GGA's potential in every method. It leaves out the frozen core's polarisation at Ga. The calculation is scalar-relativistic, with no spin–orbit coupling, and so has no g shift and no orbital term. It has no vibrations either. Nuclear spins, moments and abundances are from EasySpin's table, after Stone (IAEA INDC(NDS)-0658 and 0650).", "lab_check": "For nuclei other than transition-metal guests' own, the method passed its check against 73 measured couplings of 45 centres: HSE06's median error in a coupling's size was 7%, with 65 within 30%. DD-PBE0's was 7%, r²SCAN's 10% and PBEsol's 19%. HSE06's median error in 16 measured quadrupole couplings' sizes was 8%, and 58 of 71 centres had the point group of their source's model. Signs weren't checked, and many of the measured values were read from abstracts or from others' tables. Another 8 measured centres have no finished calculation.", "known_error": "In tests in HSE06 on a few centres, the largest coupling of the atom with the most spin changed by up to 7% in a cell twice as large (5 centres, in SiC, AlN, Si₃N₄ and HfO₂), by up to 3% with a higher cutoff and finer grids (9 centres), and by under 1% when relaxed further (10). In the first two of those tests, weaker couplings changed by up to 11% and 6%. All of those were at the Γ point. For five more centres in smaller cells of InGaZnO₄, In₂O₃ and ZnO, three of them at a mean-value point, the higher cutoff and finer grids changed none by over 4%. In narrower gaps the spin reaches further, and the errors are larger: for Se⁺ in Si, in PBEsol, 512 sites on a mesh changed the nearest Si's coupling by about 20%, and a weaker one by over a factor of two. Each PAW file was tested on a few small radicals or free ions, against all-electron X2C in PySCF in the same functional, with the coupling's operator by our own code. Each isotope below has VASP's error in a for the worst test with s-like spin, and for the worst with pure p or d spin, whose a comes from polarisation alone, where there was such a test. Those errors are percentages of the all-electron HSE06 value, and a positive one lies on the side away from zero. With p or d spin, much of r²SCAN's and PBEsol's difference from HSE06 in a is this error in the core's treatment, so b and the atoms' spins compare the functionals more fairly. The field gradients weren't tested in that way. Quadrupole couplings of B, Zn, Ga, Ge and In may be somewhat off. Searching 61 defects again, with three times the random moves, found a lower state at 7 of their 183 stable charges (4%).", "definitions": "Couplings are for H = S·A·I, with the state's whole spin S, and include the sign of the isotope's magnetic moment. The isotropic part a is the contact term. The axial part b is half of the dipolar principal value of largest size, so an axial tensor has a + 2b along its axis and a − b across it. At g = 2, 28.0 MHz splits a line by 1 mT. Vzz is the electric field gradient's principal value of largest size, and η is |Vxx − Vyy|/|Vzz|. In the methods other than HSE06, b and Vzz are from the principal values whose axes lie nearest to HSE06's. An atom's spin is the net spin, in electrons, of all the space that is nearer to it than to any other atom, so a vacancy's is shared among its neighbours. The parts by angular momentum are those within its PAW sphere, which misses much of a diffuse orbital and can take in some of a neighbour's. Places are in Å from the defect's middle. They and the axes are in the Cartesian frame of the primitive cell below. A small v is a vacancy.", "notes": ["In the search this charge was never the lowest, at any Fermi level in the gap, so it would be seen only out of equilibrium, as after light or irradiation."], "structure_in_HSE06": {"in_words": "A 3-fold site of O is empty. A 3-fold site of O is empty. The two empty sites are 2.95 Å apart.", "atoms_as_element_x_y_z_spin": ["Ga 0.23 2.03 -0.73 0.13", "Ga 0.27 -0.53 -0.72 0.30", "Ga 0.35 0.88 2.31 0.10", "Ga -2.82 0.77 -1.40 0.03", "Ga 0.32 -2.40 2.32 0.09", "O 0.19 -0.76 3.51 0.03", "O -0.17 0.76 -3.66 0.02"]}, "spin_on_all_atoms_by_element": {"HSE06": {"Ga": 0.69, "O": 0.31}, "DD-PBE0": {"Ga": 0.69, "O": 0.31}, "r²SCAN": {"Ga": 0.67, "O": 0.33}, "PBEsol": {"Ga": 0.65, "O": 0.35}, "PBEsol on the mesh": {"Ga": 0.65, "O": 0.35}}, "isotopes": {"⁶⁹Ga": {"I": "3/2", "γ/2π_MHz/T": 10.248, "Q_barn": 0.171, "natural_abundance_percent": 60.108, "tests_on_radicals": {"with s-like spin": {"all_electron_a_in_HSE06_MHz": 1783, "VASP's_error_percent": {"HSE06": -1, "r²SCAN": -3, "PBEsol": 0}}, "with pure p spin": {"all_electron_a_in_HSE06_MHz": -310, "VASP's_error_percent": {"HSE06": 22, "r²SCAN": 31, "PBEsol": 5}}, "VASP's_error_in_b_in_HSE06_percent": -2}}, "¹⁷O": {"I": "5/2", "γ/2π_MHz/T": -5.774, "Q_barn": -0.0256, "natural_abundance_percent": 0.038, "tests_on_radicals": {"with s-like spin": {"all_electron_a_in_HSE06_MHz": -275, "VASP's_error_percent": {"HSE06": 3, "r²SCAN": 15, "PBEsol": 6}}, "with pure p spin": {"all_electron_a_in_HSE06_MHz": -58.8, "VASP's_error_percent": {"HSE06": 5, "r²SCAN": 69, "PBEsol": 19}}, "VASP's_error_in_b_in_HSE06_percent": 2}}}, "about_the_shells": "No symmetry was imposed on the runs. The approximate point group has those of the crystal's operations that keep the nearby atoms within 0.07 Å (0.2 Å in a flexible network, if its bonds match), and the main spins and their couplings within 15%, in HSE06 or on a mesh if one was run. Spins and tensors are averaged over it, since the supercell and its k-point often have less symmetry than the defect. Where they split like nuclei by more than that, the group found is too low. A shell is the nuclei of one element that lie about as far from the defect's middle and whose principal values match within about 5% of the largest, by symmetry or by chance. Its values are their mean, and its place, neighbours and axis are those of one of them. Only the defect's own atoms, those with the most spin and the most strongly coupled are given, and none that lies nearly as close to the defect's image in the next cell. The values are for one frozen structure, whose spin can be gathered on fewer atoms than ESR finds. A real centre that hops or tunnels between like distortions shows their average, and one on another of the host's sites may differ.", "approximate_point_group": "C1", "shells": [{"nucleus": "⁶⁹Ga", "count": 1, "place_Å": "0.23 2.03 -0.73", "from_the_nearest_atom_with_the_most_spin_Å": 2.56, "neighbours": "3 O at 1.87 to 1.91 Å and 1 Ga at 2.56 Å", "spin_on_each_atom": {"HSE06": 0.135, "DD-PBE0": 0.134, "r²SCAN": 0.14, "PBEsol": 0.126, "PBEsol on the mesh": 0.125}, "spin_in_its_sphere_in_HSE06": {"s": 0.045, "p": 0.041, "d": 0.001}, "isotropic_a_MHz": {"HSE06": 883, "DD-PBE0": 885, "r²SCAN": 937, "PBEsol": 837, "PBEsol on the mesh": 825}, "axial_b_MHz": {"HSE06": 27.3, "DD-PBE0": 27.5, "r²SCAN": 29.0, "PBEsol": 25.3, "PBEsol on the mesh": 25.1}, "principal_values_in_HSE06_MHz": [937, 858, 853], "axis_of_b_in_HSE06": "0.62 0.72 0.30", "quadrupole_coupling_eQVzz/h_MHz": {"HSE06": 28.5, "DD-PBE0": 28.6, "r²SCAN": 27.6, "PBEsol": 27.2, "PBEsol on the mesh": 27.0}, "η_in_HSE06": 0.29}, {"nucleus": "⁶⁹Ga", "count": 1, "role": "the one with the most spin in HSE06", "place_Å": "0.27 -0.53 -0.72", "neighbours": "2 O at 1.90 to 1.92 Å and 1 Ga at 2.56 Å", "spin_on_each_atom": {"HSE06": 0.303, "DD-PBE0": 0.303, "r²SCAN": 0.288, "PBEsol": 0.269, "PBEsol on the mesh": 0.265}, "spin_in_its_sphere_in_HSE06": {"s": 0.019, "p": 0.097, "d": 0.007}, "isotropic_a_MHz": {"HSE06": 313, "DD-PBE0": 309, "r²SCAN": 320, "PBEsol": 375, "PBEsol on the mesh": 374}, "axial_b_MHz": {"HSE06": 67.1, "DD-PBE0": 67.8, "r²SCAN": 67.6, "PBEsol": 58.9, "PBEsol on the mesh": 57.7}, "principal_values_in_HSE06_MHz": [447, 251, 240], "axis_of_b_in_HSE06": "0.39 -0.30 0.87", "quadrupole_coupling_eQVzz/h_MHz": {"HSE06": 42.8, "DD-PBE0": 42.8, "r²SCAN": 42.5, "PBEsol": 44.9, "PBEsol on the mesh": 45.3}, "η_in_HSE06": 0.91}, {"nucleus": "⁶⁹Ga", "count": 1, "place_Å": "0.35 0.88 2.31", "from_the_nearest_atom_with_the_most_spin_Å": 3.34, "neighbours": "5 O at 1.91 to 2.04 Å", "spin_on_each_atom": {"HSE06": 0.101, "DD-PBE0": 0.101, "r²SCAN": 0.098, "PBEsol": 0.095, "PBEsol on the mesh": 0.093}, "spin_in_its_sphere_in_HSE06": {"s": 0.013, "p": 0.017, "d": 0.007}, "isotropic_a_MHz": {"HSE06": 236, "DD-PBE0": 232, "r²SCAN": 260, "PBEsol": 295, "PBEsol on the mesh": 284}, "axial_b_MHz": {"HSE06": 13.6, "DD-PBE0": 13.6, "r²SCAN": 13.7, "PBEsol": 13.3, "PBEsol on the mesh": 12.9}, "principal_values_in_HSE06_MHz": [263, 222, 222], "axis_of_b_in_HSE06": "-0.13 0.74 0.66", "quadrupole_coupling_eQVzz/h_MHz": {"HSE06": 29.7, "DD-PBE0": 29.9, "r²SCAN": 28.8, "PBEsol": 28.8, "PBEsol on the mesh": 28.9}, "η_in_HSE06": 0.14}, {"nucleus": "⁶⁹Ga", "count": 1, "place_Å": "0.32 -2.40 2.32", "from_the_nearest_atom_with_the_most_spin_Å": 3.57, "neighbours": "5 O at 1.90 to 2.03 Å", "spin_on_each_atom": {"HSE06": 0.095, "DD-PBE0": 0.094, "r²SCAN": 0.091, "PBEsol": 0.09, "PBEsol on the mesh": 0.089}, "spin_in_its_sphere_in_HSE06": {"s": 0.01, "p": 0.013, "d": 0.006}, "isotropic_a_MHz": {"HSE06": 183, "DD-PBE0": 178, "r²SCAN": 208, "PBEsol": 245, "PBEsol on the mesh": 243}, "axial_b_MHz": {"HSE06": 11.4, "DD-PBE0": 11.4, "r²SCAN": 11.5, "PBEsol": 11.3, "PBEsol on the mesh": 11.1}, "principal_values_in_HSE06_MHz": [206, 172, 172], "axis_of_b_in_HSE06": "0.17 0.73 -0.66", "quadrupole_coupling_eQVzz/h_MHz": {"HSE06": 30.0, "DD-PBE0": 30.2, "r²SCAN": 28.9, "PBEsol": 28.8, "PBEsol on the mesh": 28.9}, "η_in_HSE06": 0.22}, {"nucleus": "⁶⁹Ga", "count": 1, "place_Å": "-2.82 0.77 -1.40", "from_the_nearest_atom_with_the_most_spin_Å": 3.42, "neighbours": "5 O at 1.90 to 2.03 Å", "spin_on_each_atom": {"HSE06": 0.033, "DD-PBE0": 0.033, "r²SCAN": 0.033, "PBEsol": 0.031, "PBEsol on the mesh": 0.032}, "spin_in_its_sphere_in_HSE06": {"s": 0.003, "p": 0.005, "d": 0.003}, "isotropic_a_MHz": {"HSE06": 46.2, "DD-PBE0": 44.6, "r²SCAN": 52.7, "PBEsol": 51.5, "PBEsol on the mesh": 62.4}, "axial_b_MHz": {"HSE06": 4.83, "DD-PBE0": 4.81, "r²SCAN": 5.02, "PBEsol": 4.73, "PBEsol on the mesh": 4.76}, "principal_values_in_HSE06_MHz": [55.8, 41.5, 41.1], "axis_of_b_in_HSE06": "1.00 0.03 0.07", "quadrupole_coupling_eQVzz/h_MHz": {"HSE06": 26.4, "DD-PBE0": 26.7, "r²SCAN": 25.1, "PBEsol": 24.2, "PBEsol on the mesh": 24.2}, "η_in_HSE06": 0.38}, {"nucleus": "¹⁷O", "count": 1, "place_Å": "0.19 -0.76 3.51", "from_the_nearest_atom_with_the_most_spin_Å": 4.23, "neighbours": "4 Ga at 1.91 to 2.08 Å", "spin_on_each_atom": {"HSE06": 0.028, "DD-PBE0": 0.028, "r²SCAN": 0.029, "PBEsol": 0.03, "PBEsol on the mesh": 0.029}, "spin_in_its_sphere_in_HSE06": {"s": 0.004, "p": 0.016}, "isotropic_a_MHz": {"HSE06": -37.6, "DD-PBE0": -37.3, "r²SCAN": -39.0, "PBEsol": -44.2, "PBEsol on the mesh": -43.5}, "core's_part_of_a_in_HSE06_MHz": 2.08, "axial_b_MHz": {"HSE06": -3.66, "DD-PBE0": -3.71, "r²SCAN": -3.87, "PBEsol": -3.49, "PBEsol on the mesh": -3.38}, "principal_values_in_HSE06_MHz": [-44.9, -34.2, -33.7], "axis_of_b_in_HSE06": "0.03 -0.01 1.00", "quadrupole_coupling_eQVzz/h_MHz": {"HSE06": -2.64, "DD-PBE0": -2.64, "r²SCAN": -2.6, "PBEsol": -2.54, "PBEsol on the mesh": -2.54}, "η_in_HSE06": 0.69}, {"nucleus": "⁶⁹Ga", "count": 1, "place_Å": "-1.13 -0.77 4.89", "from_the_nearest_atom_with_the_most_spin_Å": 5.79, "neighbours": "4 O at 1.83 to 1.91 Å", "spin_on_each_atom": {"HSE06": 0.004, "DD-PBE0": 0.004, "r²SCAN": 0.005, "PBEsol": 0.006, "PBEsol on the mesh": 0.006}, "spin_in_its_sphere_in_HSE06": {"s": 0.002, "p": 0.002}, "isotropic_a_MHz": {"HSE06": 37.5, "DD-PBE0": 36.1, "r²SCAN": 43.7, "PBEsol": 59.9, "PBEsol on the mesh": 61.5}, "axial_b_MHz": {"HSE06": 1.49, "DD-PBE0": 1.48, "r²SCAN": 1.58, "PBEsol": 1.72, "PBEsol on the mesh": 1.67}, "principal_values_in_HSE06_MHz": [40.5, 36.1, 35.8], "axis_of_b_in_HSE06": "0.89 -0.01 -0.45", "quadrupole_coupling_eQVzz/h_MHz": {"HSE06": 22.7, "DD-PBE0": 22.8, "r²SCAN": 22.1, "PBEsol": 21.9, "PBEsol on the mesh": 21.9}, "η_in_HSE06": 0.31}, {"nucleus": "¹⁷O", "count": 1, "place_Å": "-0.69 -2.14 -1.02", "from_the_nearest_atom_with_the_most_spin_Å": 1.9, "neighbours": "3 Ga at 1.85 to 1.95 Å", "spin_on_each_atom": {"HSE06": 0.038, "DD-PBE0": 0.038, "r²SCAN": 0.04, "PBEsol": 0.04, "PBEsol on the mesh": 0.04}, "spin_in_its_sphere_in_HSE06": {"s": 0.003, "p": 0.027}, "isotropic_a_MHz": {"HSE06": -22.8, "DD-PBE0": -23.0, "r²SCAN": -24.6, "PBEsol": -21.1, "PBEsol on the mesh": -20.7}, "core's_part_of_a_in_HSE06_MHz": 4.36, "axial_b_MHz": {"HSE06": -6.11, "DD-PBE0": -6.17, "r²SCAN": -6.54, "PBEsol": -5.94, "PBEsol on the mesh": -5.95}, "principal_values_in_HSE06_MHz": [-35.0, -16.9, -16.6], "axis_of_b_in_HSE06": "0.48 0.32 0.82", "quadrupole_coupling_eQVzz/h_MHz": {"HSE06": 6.88, "DD-PBE0": 6.87, "r²SCAN": 6.72, "PBEsol": 6.73, "PBEsol on the mesh": 6.73}, "η_in_HSE06": 0.12}], "agreement_between_methods": {"about": "Each is against HSE06. The overlap is 1 − Σ|s − s′|/Σ(|s| + |s′|) over all atoms, and is 1 where their spins are the same. The counts and the mean are over the shells above that have a principal value of 5 MHz or more in HSE06, and the mean is of the changes' sizes, in the principal value whose axis lies nearest to that of HSE06's largest. DD-PBE0 has nearly HSE06's share of exact exchange in this host, so their agreement is little test.", "DD-PBE0": {"overlap_of_the_atoms'_spins": 1.0, "shells_with_the_same_sign_of_a": "8 of 8", "same_strongest_shell": true, "mean_change_in_the_largest_principal_value_percent": 2}, "r²SCAN": {"overlap_of_the_atoms'_spins": 0.98, "shells_with_the_same_sign_of_a": "8 of 8", "same_strongest_shell": true, "mean_change_in_the_largest_principal_value_percent": 9}, "PBEsol": {"overlap_of_the_atoms'_spins": 0.95, "shells_with_the_same_sign_of_a": "8 of 8", "same_strongest_shell": true, "mean_change_in_the_largest_principal_value_percent": 19}}, "host_crystal": {"space_group": "C2/m", "primitive_cell_Å": ["0.0000 3.0398 0.0000", "-1.3888 0.0000 5.6410", "6.1283 -1.5199 0.0022"], "supercell_matrix": [[-2, -2, -1], [-4, 1, 0], [1, -1, -2]], "nearest_image_Å": 12.6}, "run_times": ["a rough start in PBEsol or PBEsol+U, an HSE06 relaxation, and the couplings in HSE06 and then in the three other methods, and in PBEsol on a mesh, in VASP (168 atoms): 12,548 s on 32 vCPUs (AMD EPYC)."]}